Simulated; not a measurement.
{"formula": "La3Ag2Sn", "space_group": "Cmmm", "property": "optical response and colour of a metal", "method": {"name": "r²SCAN", "program": "dft", "known_error": "In our tests on 21 metals, its reflectance near 633 nm missed the measured one by 4 percentage points in the median, but by 19 to 28 in copper, TiN and AuAl₂, and in an earlier test by 38 in VN."}, "notes": ["The spectrum is that of independent particles, without local fields or spin–orbit coupling. The free electrons' damping isn't calculated, but taken as 0.1 eV. The transitions between bands are smeared by 0.1 eV, and their lifetimes, which would smooth peaks and dips, are left out.", "A reflectance is a flat surface's at normal incidence, and the colour is that of its mirror reflection in daylight. They and ε are means over polarisations. The film is free-standing and has that mean ε, and the sunlight is AM1.5G. The sphere is far smaller than the wavelength, and a value for a range is a mean over photon energy.", "r²SCAN puts the filled d bands of Ag too high, so any transitions from them begin too low, in a true metal by some tenths of an eV. These are the figures of the magnetic order that is given, and can change much with that order. The plasma energy and colour can be far off if the moments are false. r²SCAN misplaces the f levels of La, so the transitions from or to them are unreliable.", "The lowest plasmon is taken as the first energy at which ε₁ rises through zero with an ε₂ under 2, or under 5 if that zero is sharp. The strongest peak of energy loss can lie far higher. Over 8 eV ε₁ often grazes zero, so the plasmon can be many eV wide, and another zero could have counted. Its energy hasn't been tested against measurement."], "caution": "The crystal's structure or ground state is in some doubt; see the notes after the results.", "structure": {"cell": {"a": 5.294, "b": 15.944, "c": 4.119}, "sites": [["La", "2a", 0, 0, 0], ["La", "4i", 0, 0.333, 0], ["Ag", "4j", 0, 0.1713, 0.5], ["Sn", "2c", 0.5, 0, 0.5]], "relaxed_in": "r²SCAN", "starting_structure": "a calculated one from the Alexandria database"}, "values": {"unscreened_plasma_energy_of_free_electrons_eV": 3.31, "least_unscreened_plasma_energy_over_polarisations_eV": 3.07, "polarisation_of_plasmon_and_onset": "along a", "lowest_plasmon_eV": 11.23, "interband_onset_eV": null, "reflectance_percent": {"450 nm": 46, "550 nm": 51, "633 nm": 53, "650 nm": 54}, "permittivity_at_633_nm": {"ε1": -2.6, "ε2": 16}, "interband_ε2": {"0.5 eV": 52, "0.75 eV": 35, "1 eV": 28, "1.25 eV": 23, "1.5 eV": 22, "2 eV": 15, "3 eV": 11, "5 eV": 7.6}, "plasmonic_quality_−ε1/ε2_at_633_nm": 0.17, "colour_CIELAB": {"L*": 77, "a*": 2, "b*": 5, "C*": 5}, "sunlight_absorbed_by_an_opaque_piece_percent": 44, "daylight_through_a_10_nm_film_percent": 32, "width_of_hyperbolic_range_eV": 0.0, "absorption_of_a_small_sphere_in_water_um2_per_um3": {"400 to 700 nm": 20, "700 to 1350 nm": 6.3}, "mean_interband_ε2_from_800_to_2500_nm": 30}, "ground_state": {"method": "r²SCAN", "program": "dft", "energy_above_hull_meV_per_atom": 72, "magnetic_order": "ferromagnetic", "kind_of_order_is_decided_in_this_method": false}, "notes_on_the_results": {"notes": ["The free electrons' plasma energy is 3.31 eV (3.7 along a, 3.1 along b and 3.1 along c). The plasmon is given for light polarised along a, where the crystal conducts best. That polarisation's ε₁ first rises through zero at 1.21 eV, but with an ε₂ of 24 that is too damped to count as a plasmon. The lowest zero that is sharp, or has little loss, is the plasmon at 11.23 eV.", "For light polarised along a, the ε₂ of the transitions between bands is already over 1 at 0.3 eV, the lowest energy that is looked at, so no onset is given. A clear window, in which it stays under 1 just above the plasmon, is looked for only where the plasmon lies under 5 eV.", "At 633 nm, depending on the polarisation, it reflects 56% along a, 53% along b and 50% along c, a contrast of 6 points.", "The absorption of a small sphere of it in water has no strong, clear peak between 0.5 and 5 eV, but rises to 60 μm² per μm³ by 5 eV. The sphere's plasmon needs ε₁ near −3.5 and a small ε₂.", "From 4.89 eV to 5.67 eV, ε₁ is negative for one polarisation and positive for another, and that is the widest of several such stretches. But to count as hyperbolic it has to be larger in size than ε₂ in both, and no such range is 0.05 eV wide. Within that stretch it comes nearest at 5.56 eV, where ε is −2.5 + 5.8i along a, −2.1 + 5.6i along b and 0.58 + 6.5i along c.", "The remaining notes are on the crystal's structure and ground state.", "The magnetic order is undecided, since the lowest states are too close to rank with confidence. DFT often gives a metal weak moments that the real one lacks, so this one's may not be real."]}, "run_times": {"this_property": ["r²SCAN single point with independent-particle optics (6 atoms, 480 k-points, 120-point k-mesh for the optics, 129 bands, k·p interpolation between the k-points, spin-polarised): 2.1 min on 4 vCPUs (AMD EPYC)."]}}